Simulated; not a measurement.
{"film": "amorphous In–Ga–Zn oxide (In:Ga:Zn = 3:1:1)", "defect": "an added water molecule", "method": "Plane-wave PAW DFT in our DFT code, at the one k-point (¼, ¼, ¼) and at the film's own fixed lattice. r²SCAN found the structures, with the middle of a smooth cutoff at 330 eV in the searches and then at 540 eV. HSE06, DD-PBE0 and HISS are single points at those structures, at 510 eV. DD-PBE0 has 1/ε∞ = 0.26 of exact exchange, by the film's calculated ε∞, and HISS is a double range-separated hybrid. An even number of electrons was relaxed without spin, and then tested for a lower magnetic state in r²SCAN, but not in the hybrids. \"HSE06, relaxed\" is no single point, but has each structure converged again in HSE06. At each charge DFT relaxed starting structures about the site. Where a first round of those gave a form of the wanted sort, with an even number of electrons, a learned potential proposed more. The lowest form of that sort was taken, which needn't be the lowest in the cell. Where hops were searched, it then settled, step by step, into any lower minimum that it reaches with its charge kept, either over less than 0.2 eV or, if that minimum is no hop away, by a way no higher than its lowest hop. The film wasn't annealed about it. Only the neutral molecule was searched, whole or split into two hydroxyls. For those, each H in turn was also tried on every O within 6 Å of the chosen one, so they needn't be neighbours. The first starts lay within about 3.5 Å of the chosen O, and were followed wherever they relaxed to. No dispersion correction was added, which would lower a molecule's energy in the film. Its turning and rattling are treated as harmonic vibrations, which is crude in a wide void. A formation energy counts from the free molecule at rest. A site that has no such form, as one that traps nothing, has no value. Two sites that lead to one form count once. Each quantity is over the sites that have it in all the methods shown, if there are at least four, and a method that lacks over a fifth of its sites isn't shown. Any groups are by the metals about the defect's anion, or for a level or a filling about the O that was taken out.", "film's_making": "The film is modelled by 8 cubic, periodic and stoichiometric cells of 168 atoms, with no surface and no hydrogen of their own. A learned potential cooled each from a melt, at 10 K/ps from 1,900 to 700 K, at no pressure. r²SCAN relaxed the cells to zero pressure, though a cube keeps a shear stress of about 1 GPa, and aged them: it put a vacancy (neutral, and +2) or a proton at each O, or a hydride beside each metal atom, relaxed, undid that and relaxed again, and kept any form that was over 0.04 eV lower with no O–O or metal–metal bond. A wider search can still find lower ones. A sputtered or ALD film isn't made so, and its structure may differ.", "known_errors": {"levels": "At 30 sites of ten such defects in three compositions, r²SCAN's search was repeated with up to twice the starts and other random shakes. Of their 55 forms, 51 kept their energy within 0.05 eV. The other four differed by 0.3 to 0.5 eV (20 to 35% of r²SCAN's mean gap), two each way, so a search can miss a lower form. In cells four times as large, relaxed again in r²SCAN at the lower cutoff and with no new search, 55 formation energies moved by 0.13 eV, and 39 levels by 0.12 (root mean squares; both about 9% of that gap). Those of charged added O, of two holes and of two trapped electrons moved by up to 0.5. At the same structures, 16 r²SCAN levels differed in VASP by 0.04 eV, and 47 formation energies by 0.08 (root mean squares; 3 and 6% of that gap)."}, "lab_check": {"levels": "No energy or level of this defect in an amorphous film was compared with a measurement, so those and their trends with composition are unchecked. In crystals, the enthalpies of making Zn(OH)₂, GaOOH and In(OH)₃ from their metals' oxides and water vapour were compared with measured ones, at 298 K and with r²SCAN's harmonic modes. HSE06's were 20% off (0.14 eV for each H₂O; a root mean square), within our bar of 0.2 eV, DD-PBE0's 19%, HISS's 18% and r²SCAN's 6%. HSE06's changes between metals were off by 97% of the measured changes (0.2 eV), which misses our bar of 50%, mostly as it binds GaOOH's water too weakly. The other hybrids' were about as far off, and r²SCAN's by 25%."}, "density_g/cm³": 6.27, "sites": "8 in 8 cells, each an O that was chosen beside its cell's widest void", "mean_gap_eV": {"r²SCAN": 1.16, "HSE06": 2.22, "DD-PBE0": 3.0, "HISS": 3.12, "HSE06, relaxed": 2.3}, "the formation energy at charge 0, as two hydroxyls, in eV": {"sites": 8, "mean": {"r²SCAN": -1.17, "HSE06": -0.9, "DD-PBE0": -0.93, "HISS": -1.12, "HSE06, relaxed": -0.9}, "standard_deviation": {"r²SCAN": 0.25, "HSE06": 0.25, "DD-PBE0": 0.25, "HISS": 0.29, "HSE06, relaxed": 0.25}, "least": {"r²SCAN": -1.56, "HSE06": -1.24, "DD-PBE0": -1.27, "HISS": -1.45, "HSE06, relaxed": -1.24}, "most": {"r²SCAN": -0.78, "HSE06": -0.53, "DD-PBE0": -0.56, "HISS": -0.74, "HSE06, relaxed": -0.55}}, "the formation energy at charge 0, as a whole molecule, in eV": {"sites": 8, "mean": {"r²SCAN": -0.74, "HSE06": -0.42, "DD-PBE0": -0.44, "HISS": -0.5, "HSE06, relaxed": -0.42}, "standard_deviation": {"r²SCAN": 0.27, "HSE06": 0.28, "DD-PBE0": 0.28, "HISS": 0.29, "HSE06, relaxed": 0.28}, "least": {"r²SCAN": -1.25, "HSE06": -0.92, "DD-PBE0": -0.93, "HISS": -0.97, "HSE06, relaxed": -0.92}, "most": {"r²SCAN": -0.38, "HSE06": -0.08, "DD-PBE0": -0.1, "HISS": -0.09, "HSE06, relaxed": -0.08}}, "the energy of the lowest two hydroxyls over the lowest whole molecule's, in eV": {"sites": 8, "mean": {"r²SCAN": -0.43, "HSE06": -0.48, "DD-PBE0": -0.5, "HISS": -0.61, "HSE06, relaxed": -0.48}, "standard_deviation": {"r²SCAN": 0.29, "HSE06": 0.29, "DD-PBE0": 0.29, "HISS": 0.33, "HSE06, relaxed": 0.3}, "least": {"r²SCAN": -0.86, "HSE06": -0.94, "DD-PBE0": -0.96, "HISS": -1.17, "HSE06, relaxed": -0.94}, "most": {"r²SCAN": 0.01, "HSE06": 0.0, "DD-PBE0": -0.01, "HISS": -0.06, "HSE06, relaxed": -0.01}}}